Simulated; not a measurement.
{"formula": "Eu5O4(SeO3)2Br3", "space_group": "C2/m", "property": "magnetic ordering temperature, exchange couplings and magnons", "method": {"name": "r²SCAN+U (U = 5.4 eV on Eu) linear response, with a classical Monte Carlo", "program": "The DFT code and UppASD 6.0.2", "known_error": "Our tests had too few crystals with such spins to give its error."}, "notes": ["These values belong to the calculated collinear order, which may well not be the real one, and another order would have others.", "The spins are turned slightly, with all the electrons free to relax, and the energy is mapped on E = −Σ J e·e over pairs of unit vectors, so a positive J favours parallel spins.", "The response is on a k-mesh of 81 points, with 212 empty bands and a smearing of 0.05 eV.", "The Curie–Weiss temperature is much rougher than an ordering temperature, and can have the wrong sign where couplings compete.", "With the same couplings, quantum spins S would have mean-field and Curie–Weiss temperatures (S + 1)/S times as large as these classical ones.", "The model leaves out the spins' dipolar energy, which matters where they order at a few kelvin.", "With a U the couplings and magnons may still be too strong. Classical spins order too low, which can hide that in the temperature.", "An element's sites are numbered as they come in the structure.", "The remaining notes are on the crystal's structure and ground state.", "r²SCAN puts Eu's filled 4f levels too high, which narrows the gap of a compound of divalent Eu or closes it, and its volume can be 5% too small. It also binds trivalent Eu too weakly, by about 0.6 eV for each Eu atom beyond its usual error, in our test against measurement.", "Beside the open 4f shell of trivalent Ce, Eu or Yb, the gap in r²SCAN usually opens at the 4f levels, and was 4 to 8 times too narrow in our tests on five oxides.", "r²SCAN can choose the wrong magnetic order, or give one to a crystal that really has none."], "caution": "Some of these results are doubtful; see the notes after them.", "values": {"curie_temperature_K": null}, "structure": {"cell": {"a": 12.617, "b": 5.471, "c": 10.183, "beta": 87.46}, "sites": [["Eu", "2a", 0, 0, 0], ["Eu", "4i", 0.2943, 0, 0.8949], ["Eu", "4i", 0.3889, 0, 0.2342], ["Se", "4i", 0.0805, 0, 0.3015], ["Br", "2d", 0, 0.5, 0.5], ["Br", "4i", 0.182, 0, 0.6336], ["O", "4i", 0.2086, 0, 0.2516], ["O", "8j", 0.0433, 0.2381, 0.2003], ["O", "8j", 0.1471, 0.2524, 0.9423]], "relaxed_in": "r²SCAN", "starting_structure": "a guess, made by putting other elements into another crystal's structure, and relaxing or resizing it with learned potentials"}, "ground_state": {"method": "r²SCAN", "program": "dft", "energy_above_hull_meV_per_atom": 0, "magnetic_order": "ferromagnetic", "kind_of_order_is_decided_in_this_method": false}, "notes_on_the_results": {"notes": ["None of the figures below is given as a value, since its Eu has the moment of the trivalent ion, whose real orbital moment cancels its spin, so that the real crystal may lack the model's spins on Eu.", "In this calculation it is an insulator. Its spins are Eu1 6.00, Eu2 5.99 and Eu3 5.99 μB, with what they induce around them.", "The chief couplings in meV, each with the first atom's number of such neighbours: Eu2–Eu2 +0.03 (2 at 3.62 Å); Eu2–Eu3 +0.14 (1 at 3.71 Å), −0.19 (2 at 3.85 Å); Eu1–Eu2 −0.01 (2 at 3.82 Å), −0.27 (4 at 3.95 Å); Eu1–Eu3 −0.06 (4 at 3.85 Å); Eu3–Eu3 −0.33 (1 at 6.21 Å).", "All of one atom's couplings add up to: Eu1 −1.36, Eu2 −0.78, Eu3 −0.82 meV. The model fades them out between 7 and 14 Å, and each sum is of the faded ones, though the chief couplings are given whole.", "Cooled in UppASD, the model ends in another collinear order, 0.96 meV per spin below this order. In that state the Eu2–Eu3 pairs at 3.85 Å that are parallel in this order have a mean cosine of −1.00, and the Eu1–Eu2 pairs at 3.95 Å that are parallel in this order have a mean cosine of −1.00.", "In a classical Monte Carlo (UppASD) the cooled state orders at 2.5 K, against 3.9 K in mean field. That state isn't the collinear order that was calculated. Couplings from small turns may not hold so far from the calculated order, so they suggest only that turning some spins would lower it. The Curie–Weiss temperature is −3.5 K for these classical spins.", "In our tests this response put near neighbours' couplings up to about 4 meV too far in favour of the order that it started from. With couplings as weak as these, that can decide whether the order is stable, and raise its temperature and its magnons' energies and speeds.", "The remaining notes are on the crystal's structure and ground state.", "Its Eu has a moment of about 6 μB, which marks it as trivalent, or nearly so. The real trivalent ion has no moment in its ground state, since its orbital moment, which is left out here, cancels its spin. r²SCAN also puts its one empty majority-spin 4f level at or just above the Fermi level, which closes any real gap or makes it far too narrow.", "The magnetic order is undecided, since the lowest states are too close to rank with confidence."]}, "run_times": {"this_property": ["r²SCAN+U single point (20 atoms, 48 k-points, spin-polarised, light settings): 15 s on 16 vCPUs (Intel Xeon).", "r²SCAN+U single point with exchange couplings (20 atoms, 81 k-points, spin-polarised): 11 min on 32 vCPUs (Intel Xeon).", "UppASD, classical Heisenberg Monte Carlo temperature scan with the model's ground state (5 spins and 403 couplings per cell, supercells of some thousands of spins): 22 s on 16 vCPUs (AMD EPYC).", "Together these used 5.9 vCPU-hours."]}}